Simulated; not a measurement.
{"formula": "Mg6Pt2In", "space_group": "Immm", "property": "orbital make-up of the electronic states", "method": {"name": "r²SCAN, with Löwdin's projections of the states", "program": "our DFT code", "known_error": "In our tests on 61 crystals, our DFT code and VASP agreed within 0.05 eV on a centre and 1 point on a share nine times in ten, but another choice of orbitals often changes a share by 10 to 60% of itself, and typically moves a centre by 0.1 eV, or by 0.3 for an early metal's d and 0.7 for a metal's p."}, "notes": ["Our DFT code projects the states on free atoms' orbitals, made orthogonal by Löwdin's method, and our own script averages over energy, so counts and shares are approximate.", "A shell's centre is the mean energy of the middle 80% of its filled states, over all its element's atoms, and its marks are the means around their 10% and 90% points. Its count includes its share of the bonds, so a formally empty shell has one too.", "Energies are from the Fermi level, and states are counted down to −12 eV, or −17 for In 5s and In 5p. A shell may have gaps between its marks, so its centre is a mean and needn't be a level. Weight in a distant band can pull a mark far out, and the centre too.", "Densities of states are of both spins, and are converged to about 5%, except beside narrow peaks and in dips. Those at the Fermi level are averaged over about 0.1 eV, so beside a steep edge they take in its tail.", "These states are calculated without spin–orbit coupling, which would split In 5p and Pt 5d."], "caution": "Some of these results are doubtful; see the notes after them.", "values": {"filled_shells": {"Pt 5d": {"electrons_per_atom": 9.5, "centre_eV": -3.47, "lower_mark_eV": -4.5, "upper_mark_eV": -2.1}, "In 5s": {"electrons_per_atom": 1.6, "centre_eV": -6.03, "lower_mark_eV": -7.9, "upper_mark_eV": -2.1}, "In 5p": {"electrons_per_atom": 3.5, "centre_eV": -2.7, "lower_mark_eV": -5.2, "upper_mark_eV": -0.5}}, "states_at_the_fermi_level_per_eV_per_atom": 0.4, "mean_states_per_eV_per_atom_in_ranges_from_the_fermi_level": {"−1.5 to 0 eV": 0.39, "−0.3 to 0 eV": 0.45, "0 to 0.3 eV": 0.35, "0 to 1.5 eV": 0.33}, "shares_at_the_fermi_level_percent": {"In 5p": 19, "Pt 5d": 10, "In 5s": 2, "the rest": 70}, "states_at_the_fermi_level_per_eV_per_atom_of_its_element": {"Pt 5d": 0.17, "In 5s": 0.067, "In 5p": 0.66}}, "structure": {"cell": {"a": 8.426, "b": 8.645, "c": 10.073}, "sites": [["Mg", "8l", 0, 0.1879, 0.1576], ["Mg", "8m", 0.2924, 0, 0.248], ["Mg", "8n", 0.3114, 0.2993, 0], ["Pt", "4e", 0.1812, 0, 0], ["Pt", "4i", 0, 0, 0.3621], ["In", "2b", 0, 0.5, 0.5], ["In", "2d", 0.5, 0, 0.5]], "relaxed_in": "r²SCAN", "starting_structure": "a calculated one from the Alexandria database"}, "ground_state": {"method": "r²SCAN", "program": "our DFT code", "energy_above_hull_meV_per_atom": 61, "magnetic_order": "none"}, "notes_on_the_results": {"notes": ["Within 1.5 eV of the Fermi level the density of states, per eV and atom and averaged over about 0.1 eV, is highest (0.45) at −0.20 eV. It stays above half of that from −1.68 to +0.62 eV, which reaches beyond those 1.5 eV. Within 1.5 eV of the Fermi level it is lowest (0.21) at +0.65 eV.", "The rest of the states lies in shells that aren't named, such as most elements' outer s, or in no orbital, as between the atoms. At the Fermi level it is so large that the named shells are a poor description. Most metals' empty p shells aren't projected on, so their neighbours' counts and shares take in part of that weight."]}, "run_times": {"this_property": ["Our DFT code, r²SCAN single point with density of states (18 atoms, 6×6×6 k-mesh, 11×11×11 k-mesh for the density of states): 43 s on 16 vCPUs (AMD EPYC)."]}}